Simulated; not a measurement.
{"formula": "Ru", "space_group": "P6_3/mmc", "property": "dilute substitutional solute", "of": {"solute": "Zr"}, "method": {"name": "r²SCAN supercell, relaxed in a fixed cell and corrected for its strain", "program": "dft", "known_error": "In pure non-magnetic metals, plain r²SCAN missed 22 measured heats of solution by 0.13 eV on average and up to 0.5, 32 changes of volume by 0.6 Å³ and up to 3.8, with transition metals' the worst, and 18 bindings with a vacancy by 0.07 eV and up to 0.2, and all three heats at saturation were 0.3 to 0.7 eV too high."}, "notes": ["One atom of Zr took the place of one of Ru in a supercell of 48 atoms that repeats every 9.4 Å, and the atoms were relaxed in the fixed cell.", "No site between the atoms was calculated. Each relaxation kept its starting symmetry, so a lower form with less would have been missed. Zero-point motion and the entropy of vibrations are left out."], "structure": {"cell": {"a": 2.704, "c": 4.261}, "sites": [["Ru", "2c", "1/3", "2/3", 0.25]], "relaxed_in": "r²SCAN", "starting_structure": "a measured one from the Crystallography Open Database"}, "values": {"replaces": "Ru", "heat_of_solution_from_its_element_eV": -0.25, "heat_of_solution_at_saturation_eV": 1.19, "change_of_volume_Å3_per_solute_atom": 6.9, "strongest_binding_with_a_neighbouring_vacancy_eV": 0.5}, "ground_state": {"method": "r²SCAN", "program": "dft", "energy_above_hull_meV_per_atom": 0, "magnetic_order": "none"}, "notes_on_the_results": {"notes": ["Its heat of solution is −0.25 eV, counted from ω-Zr (space group P6/mmm, lower in r²SCAN than its usual form), so dissolving it gives off heat. At saturation the heat is 1.19 eV, with a chemical potential, counted from the element at 0 K, of −1.44 eV for Zr, in equilibrium with solid ZrRu from the Materials Project. The higher that is, the less dissolves.", "Relaxing moves the nearest atoms: 12 Ru by 0.06 Å outwards on average. By the cell's stress and the host's bulk modulus, each atom of Zr would swell the crystal by 6.9 Å³, or 51% of a mean atom's volume. For the fixed cell's strain, 0.05 eV has been taken off its energy there. The Zr has next to no moment.", "Its binding energy with a vacancy of Ru at 2.64 Å is 0.50 eV, so they attract. There the Zr moves 0.29 Å towards the empty site. With other neighbours it is 0.44 eV for Ru at 2.70 Å. Each is counted from the solute and the vacancy in cells of their own, with every cell corrected for its strain."]}, "run_times": {"this_property": ["Choice of a supercell: 3 s on 16 vCPUs (AMD EPYC).", "r²SCAN single point, 3 runs (2 atoms, 5,184 k-points): 7 to 11 s each on 4 vCPUs (AMD EPYC), summing to 25 s.", "r²SCAN single point, 10 runs: from 39 s (48 atoms, 3×3×3 k-mesh, spin-polarised) to 4.6 min (47 atoms, 6×6×6 k-mesh) on 16 vCPUs (AMD EPYC), summing to 21 min.", "r²SCAN relaxation in a fixed cell, 8 runs (3×3×3 k-mesh): from 27 s (48 atoms, 4 steps) to 81 s (47 atoms, 5 steps) on 16 vCPUs (AMD EPYC), summing to 6.7 min.", "Together these used 7.3 vCPU-hours.", "Its runs, timed or not, include those on the perfect crystal, but not any shared ones behind its elements' energies and its competing phases."]}}